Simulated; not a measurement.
{"formula": "MnFe3Si4", "space_group": "R3", "property": "plasma frequency and Fermi velocity", "method": {"name": "r²SCAN", "program": "The DFT code and BoltzTraP2 26.3.1", "known_error": "In our tests on 28 metals, its plasma frequencies missed the measured ones by 13% in the median and were mostly too high, most of all in the magnets Fe and FeSn, at 1.7 and 2.6 times the measured."}, "notes": ["BoltzTraP2 interpolated the bands from 452 irreducible k-points. The sums over the Fermi surface are at 300 K, without spin–orbit coupling. The plasma frequency is Drude's, unscreened. All electrons are taken to have one mean free path λ, which isn't calculated. Correlations that make electrons heavier are left out.", "These are the figures of the magnetic order that is given, and can change much with that order.", "The remaining notes are on the crystal's structure and ground state.", "r²SCAN puts the magnetic metals Cr, Fe and Co too low in energy beside many of their compounds, so one that has been made can seem unstable, most of all where that element is among its competing phases.", "r²SCAN can give a metal moments that are too large, or that the real one lacks, and can choose the wrong order."], "structure": {"cell": {"a": 6.284, "c": 7.803}, "sites": [["Mn", "3a", 0, 0, 0], ["Fe", "9b", 0.0187, 0.7545, 0.4806], ["Si", "3a", 0, 0, 0.6993], ["Si", "9b", 0.1018, 0.4007, 0.9157]], "relaxed_in": "r²SCAN", "starting_structure": "a calculated one from the Open Quantum Materials Database"}, "values": {"plasma_frequency_eV": 1.76, "rms_fermi_velocity_1e5_m_per_s": 1.55, "resistivity_times_mean_free_path_1e-16_ohm_m2": 28.4, "lowest_plasma_frequency_eV": 1.65, "highest_plasma_frequency_eV": 1.81, "resistivity_times_mean_free_path_along_best_axis_1e-16_ohm_m2": 26.2, "resistivity_times_mean_free_path_along_worst_axis_1e-16_ohm_m2": 34.2, "spin_polarisation_of_current_percent": -16}, "ground_state": {"method": "r²SCAN", "program": "dft", "energy_above_hull_meV_per_atom": 24, "magnetic_order": "ferromagnetic"}, "notes_on_the_results": {"notes": ["The plasma frequency is 1.81 eV in the ab plane and 1.65 along c, with a root mean square of 1.76.", "The resistivity times λ is 26.2 × 10⁻¹⁶ Ω m² in the ab plane and 34.2 along c, with a harmonic mean of 28.4.", "The mean plasma frequency is 1.14 eV for the majority spin and 1.34 eV for the minority spin, which add in squares. In these sums the two spins have 0.05 and 0.50 states per eV and atom, with root-mean-square velocities of 3.27 and 1.24 × 10⁵ m/s. With one relaxation time, the current's spin polarisation is 16%, in favour of the minority spin."]}, "run_times": {"this_property": ["r²SCAN single point with band energies, 3 runs (8 atoms, 1,024 k-points, spin-polarised): from 20 s (bands at 320 k-points) to 30 s (bands at 452 k-points) on 16 vCPUs (AMD EPYC), summing to 72 s.", "BoltzTraP2, band interpolation and Boltzmann transport, 2 runs (8 atoms): 5 s (9 bands, 148 irreducible k-points) and 5 s (10 bands, 452 irreducible k-points) on 4 vCPUs (AMD EPYC).", "Together these used 20 vCPU-minutes."]}}